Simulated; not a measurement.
{"formula": "Ba2Ca2BiSbSe", "space_group": "I4mm", "property": "piezoelectric response", "method": {"name": "r²SCAN+rVV10, from the Berry phases and stresses of strained cells, the Born charges and the vibrations at Γ, at 0 K, with the response to a field in r²SCAN", "program": "dft", "known_error": "In our tests of r²SCAN on three crystals like wurtzite, d₃₃ was 2 to 20% from the measured one, and a soft crystal's coefficients, or those whose electrons' and atoms' parts largely cancel, can be much further off."}, "notes": ["The coefficients are the independent ones of one domain, in Voigt's notation, with x along a and y in the plane of a and b. e is for a held strain, and d for a free crystal. Both change sign in the inverted crystal.", "The remaining notes are on the crystal's structure and ground state.", "The ground state's two gaps alone don't show whether spin–orbit coupling has inverted the bands.", "Without spin–orbit coupling, the gap in r²SCAN+rVV10 of a compound of Pb, Bi or Po can be far wider than the real one, as it is in PbTe and Bi₂Te₃.", "With spin–orbit coupling a gap in r²SCAN+rVV10 is usually too narrow, unless the bands are inverted, so it needn't be nearer the real one than the gap without."], "caution": "Some of these results are doubtful; see the notes after them.", "values": {"largest_longitudinal_e_C_per_m2": 0.09, "largest_longitudinal_d_pC_per_N": 1.3, "largest_shear_d_pC_per_N": 2.7, "size_of_hydrostatic_d_pC_per_N": 0.5, "largest_longitudinal_g_mV_m_per_N": 7.6, "largest_thickness_coupling_k2_percent": 0.1, "largest_shear_thickness_coupling_k2_percent": 0.0, "largest_clamped_film_e31f_C_per_m2": 0.03, "largest_harvesting_figure_GPa": 0.01, "e_C_per_m2": {"e15": -0.04, "e31": 0.02, "e33": -0.09}, "d_pC_per_N": {"d15": -2.7, "d31": 0.3, "d33": -1.2}, "elastic_constants_GPa": {"C11": 87.7, "C12": 10.2, "C13": 10.4, "C33": 82.0, "C44": 13.6, "C66": 20.7}}, "structure": {"cell": {"a": 5.356, "c": 18.148}, "sites": [["Ba", "2a", 0, 0, 0], ["Ba", "2a", 0, 0, 0.3531], ["Ca", "4b", 0, 0.5, 0.1739], ["Bi", "2a", 0, 0, 0.8029], ["Sb", "2a", 0, 0, 0.5504], ["Se", "2a", 0, 0, 0.1766]], "relaxed_in": "r²SCAN+rVV10", "starting_structure": "a calculated one from the Open Quantum Materials Database"}, "ground_state": {"method": "r²SCAN+rVV10", "program": "dft", "energy_above_hull_meV_per_atom": 55, "magnetic_order": "none"}, "notes_on_the_results": {"notes": ["The longitudinal e is largest in size along c, at −0.09 C/m². Of that, −0.03 comes from the electrons with the atoms held, and −0.06 from the atoms' shifts, to which the vibration at 79 cm⁻¹ (71% Bi and 18% Ba, by kinetic energy) gives −0.16.", "A plate's most nearly longitudinal thickness vibration has a coupling k² of up to 0.1%, with the plate's normal along c. Along it, the static permittivity with the cell held is 17.9, and the stiffness against stretching is 82 GPa. A shear thickness vibration's k² is under 0.1% in any cut.", "In a film that its substrate holds in the plane, the transverse coefficient e₃₁,f, which is the charge on its faces for a stretch in the plane, is up to 0.03 C/m² in size, with the film's normal along c. The harvesting figure e₃₁,f²/ε is under 0.1 GPa.", "In size, the largest longitudinal d is 1.3 pC/N, along any direction 34° from c. The largest voltage coefficient g of a plate with electrodes on its faces, which is d over the free crystal's permittivity, both along its normal, is 7.6 mV m/N, along c. The largest shear coefficient of any cut is 2.7 pC/N in size, with the field along any direction normal to c, and the shear in a plane that contains the field. The hydrostatic coefficient, which is the polarisation that an equal pressure on all sides gives, is 0.5 pC/N in size. For a field along the polar axis, in whichever sense gives the larger result, the least of the three principal strain coefficients is −0.3 pC/N. That is no further from zero than its error of 0.8 pC/N, so its sign isn't settled.", "No total e here reaches 0.1 C/m², and two programs' values can differ by 0.02 C/m², so e and the figures that follow from it are rough.", "Spin–orbit coupling may invert the bands, and these values, which leave it out, could then be far off."]}, "run_times": {"this_property": ["r²SCAN+rVV10 finite-difference Γ-point phonons with their ground state, 2 runs (7 atoms): 65 s (100 k-points) and 3.7 min (392 k-points) on 16 vCPUs (Intel Xeon).", "r²SCAN DFPT permittivity and Born charges with their ground state (7 atoms, 100 k-points, 8×8×8 k-mesh for the density and further k-points of its own for the field's response): 59 s on 16 vCPUs (Intel Xeon).", "r²SCAN+rVV10 single point with Berry-phase polarisation, 5 runs (7 atoms, 9×9×9 k-mesh): 20 to 56 s each on 16 vCPUs (Intel Xeon), summing to 3.3 min.", "Together these used 2.4 vCPU-hours."]}}